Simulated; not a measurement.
{"formula": "ScAl3", "space_group": "Pm-3m", "property": "dilute substitutional solute", "of": {"solute": "Mn"}, "method": {"name": "r²SCAN supercell, relaxed in a fixed cell and corrected for its strain", "program": "dft", "known_error": "In pure non-magnetic metals, plain r²SCAN missed 22 measured heats of solution by 0.13 eV on average and up to 0.5, 32 changes of volume by 0.6 Å³ and up to 3.8, with transition metals' the worst, and 18 bindings with a vacancy by 0.07 eV and up to 0.2, and all three heats at saturation were 0.3 to 0.7 eV too high; no compound was checked."}, "notes": ["One atom of Mn took the place of one of Sc or Al in a supercell of 48 atoms that repeats every 10.0 Å, and the atoms were relaxed in the fixed cell. Each of two unlike sites was calculated.", "No site between the atoms was calculated. Each relaxation kept its starting symmetry, so a lower form with less would have been missed. Zero-point motion and the entropy of vibrations are left out."], "caution": "The crystal's structure or ground state is in some doubt; see the notes after the results.", "structure": {"cell": {"a": 4.086}, "sites": [["Sc", "1a", 0, 0, 0], ["Al", "3c", 0, 0.5, 0.5]], "relaxed_in": "r²SCAN", "starting_structure": "a calculated one from the Materials Project"}, "values": {"replaces": "Sc", "heat_of_solution_from_its_element_eV": -0.21, "chemical_potential_of_the_replaced_atom_for_that_heat_from_its_element_eV": -1.92, "replaces_at_saturation": "Al", "heat_of_solution_at_saturation_eV": 0.35, "change_of_volume_Å3_per_solute_atom": -6.5, "solute_moment_μB": 3.6}, "ground_state": {"method": "r²SCAN", "program": "dft", "energy_above_hull_meV_per_atom": 0, "magnetic_order": "none"}, "notes_on_the_results": {"notes": ["Its heat of solution on Sc is −0.21 eV, counted from antiferromagnetic δ-Mn (space group Im-3m, lower in r²SCAN than its usual form), so dissolving it gives off heat. That is for the growth of the host that favours the solute most, with a chemical potential, counted from the element at 0 K, of −1.92 eV for Sc, in equilibrium with elemental Al. It would be 0.03 eV on Al, in the growth that favours each. So those differences aren't site preferences. In a growth in which the host is poorest in Sc, the Mn prefers the site of Sc to that of Al by 0.58 eV. In a growth in which the host is poorest in Al, the Mn prefers the site of Al to that of Sc by 0.75 eV. At saturation the heat on Al is 0.35 eV, with chemical potentials, counted from the elements at 0 K, of −0.32 eV for Mn and −0.33 eV for Al, in equilibrium with solid ScAl₂ from the Materials Project and solid MnAl from the Materials Project. The higher that is, the less dissolves.", "Relaxing moves the nearest atoms: 12 Al by 0.06 Å inwards on average. By the cell's stress and the host's bulk modulus, each atom of Mn would shrink the crystal by 6.5 Å³, or 38% of a mean atom's volume. The Mn has a moment of 3.60 μB. A real solute's may fluctuate or be screened, which this calculation can't show, and its size and heat depend on it. The cell has a net moment of 3.64 μB, along the solute's.", "The remaining notes are on the crystal's structure and ground state.", "Learned potentials relaxed some other structures of this formula and put them higher, and DFT didn't calculate them, so one may still be lower."]}, "run_times": {"this_property": ["Choice of a supercell: 2 s on 16 vCPUs (Intel Xeon).", "r²SCAN single point, 3 runs (4 atoms, 2,304 k-points): 13 to 18 s each on 4 vCPUs (AMD EPYC), summing to 48 s.", "r²SCAN single point, 4 runs (48 atoms, spin-polarised): from 19 s (3×3×3 k-mesh) to 3.1 min (192 k-points) on 16 vCPUs (AMD EPYC), summing to 5.8 min.", "r²SCAN relaxation in a fixed cell, 6 runs (48 atoms, 3×3×3 k-mesh): from 17 s (3 steps) to 39 s (spin-polarised, 4 steps) on 16 vCPUs (AMD EPYC), summing to 2.6 min.", "Together these used 2.3 vCPU-hours.", "Its runs, timed or not, include those on the perfect crystal, but not any shared ones behind its elements' energies and its competing phases."]}}